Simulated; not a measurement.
{"material": "amorphous SiO₂/largely crystalline HfO₂ with an oxide layer of 75% Ca and 25% P", "family": "dipole layers between amorphous silica and largely crystalline hafnia", "design": {"dopant": "P", "codopant": "Ca", "share": 75}, "added_cations_1e14_per_cm2": {"Ca": 5.44, "P": 1.81}, "method": "Learned potentials made this structure. NEP89 quenched the two films, and PET-MAD relaxed them, and then, with every mass set to 25 u, melted the middle of the stack at 5000 K, held it at 3200 K for 4.5 ps, cooled it to 1400 K in 9 ps and then to 100 K, and relaxed it. r²SCAN at 500 eV (PAW, Γ point, dipole correction) then relaxed it for up to 12 steps, towards 0.12 eV/Å. Atoms tagged 0 stayed where the potentials put them, and those tagged 2 moved as one body. The undoped stacks' and crystalline oxides' values were calculated beforehand in the DFT code, with the same PAW files. A threshold shift is the vacuum step of a blank, which is the same stack with a layer of HfO₂, less this stack's. In trials with P alone, no chain of bonds joined the silica to the hafnia in 3 of 16 cells. The shift of such a cell is that of two separate faces with the oxide between them, and not of a bonded gate stack.", "check_against_measurements": "This method missed its check: for six elements, differences between mean shifts were 0.32 V off, where 0.25 was allowed and predicting no change gives 0.44. That supports a large change's direction, and not its size. The other quantities are unchecked. No measured shift was compared for Ca. No measured shift was compared for P.", "limits": "There is no silicon channel, gate metal or fixed charge, and the layer was put at the interface by hand. The potentials have no explicit long-range electrostatics. PET-MAD's energies favour large dipoles more than r²SCAN's do, so it probably exaggerates differences between layers. The slab's free faces can set its gap. The melt's height is fixed by an assumed volume for each oxide, which the added thickness mostly repeats.", "note": "This is one small glass. Its step scatters from glass to glass by 0.6 to 1.2 V, depending on the layer, so only the mean of many is a prediction. A state's shares are as the DFT code divides it among the atoms, and another division would give other shares.", "zero_of_the_shifts": "The blank only adds HfO₂ to HfO₂, which should shift nothing, yet its vacuum step lies 0.26 ± 0.05 V from that of the stack with no layer, for an unknown cause. So the zero of these shifts is unsure by about that much, and those from the blank were mostly more negative than the measured ones.", "threshold_shift_of_all_cells_V": {"mean": -0.69, "standard_error": 0.088, "cells": 128, "mean_from_the_stack_with_no_layer": -0.425}, "r2SCAN": {"vacuum_step_hafnia_less_silica_eV": -1.529, "slab_gap_eV": 3.382, "highest_filled_state_shares": {"O": 0.93, "Si": 0.0, "Hf": 0.05, "Ca": 0.01, "P": 0.0}, "lowest_empty_state_shares": {"O": 0.39, "Si": 0.0, "Hf": 0.61, "Ca": 0.0, "P": 0.0}, "threshold_shift_V": 0.114, "largest_force_left_eV_per_angstrom": 0.392, "dopants": {"Ca": {"effective_coordination_number": 4.68, "oxygen_bond_angstrom": 2.362, "share_of_its_oxygens_on_Si": 0.46, "share_of_its_oxygens_on_Hf": 0.5}, "P": {"effective_coordination_number": 3.96, "oxygen_bond_angstrom": 1.536, "share_of_its_oxygens_on_Si": 0.25, "share_of_its_oxygens_on_Hf": 0.25}}, "Si_O_Si_bridges": 42, "oxygens_on_one_Si": 12, "O_O_bonds": 0}, "structure_from_the_learned_potentials": {"cell_angstrom": [10.5, 10.5, 29.0], "elements": "O O O O O Si Si O Si Si Si O Si Si O O O Si O Si Si O O Si Si Si O O O O O Si O O O O O O O O Si O O O Si O O O O O O O O Si O O O Si Si O Si Si Si O Si O Si O O O O O Hf O O O Hf O Hf O O O O O O O Hf O O O Hf Hf O O O O Hf O O O O O O Hf Hf O Hf O Hf O O Hf O O Hf Hf O O Hf O Hf O Hf O Hf O Hf O O Hf O Hf O O Hf O O O O O O O Hf Hf Ca O Ca O Ca Ca O O P O O O P O Ca Ca O O O", "tags": "1010110000001111001011010011000100110011101000010101110010110100101101102112222212121122122122212121111111122221112221122112111222121212212112111111111111111111111", "positions_angstrom": [[5.444, 4.5, 12.148], [6.463, 9.793, 5.339], [9.325, 5.086, 10.166], [7.145, 3.904, 5.72], [7.951, 4.397, 12.268], [0.115, 1.301, 9.071], [5.062, 9.721, 6.177], [4.737, 3.018, 6.263], [2.286, 0.317, 6.257], [1.471, 7.931, 7.526], [6.609, 5.971, 8.612], [3.157, 4.156, 7.993], [2.61, 6.73, 13.555], [6.753, 4.44, 11.202], [1.295, 8.151, 9.125], [1.816, 5.928, 12.359], [5.326, 6.929, 8.238], [5.747, 4.28, 6.455], [2.448, 8.311, 13.27], [3.699, 2.698, 7.453], [0.852, 9.029, 10.409], [6.539, 3.193, 10.219], [3.79, 0.089, 5.621], [1.992, 4.333, 12.119], [8.681, 3.822, 6.288], [6.807, 9.943, 8.606], [0.107, 10.451, 9.956], [4.594, 9.39, 12.162], [4.597, 8.189, 6.068], [6.177, 4.528, 8.006], [0.676, 4.201, 8.632], [5.856, 1.863, 9.632], [8.748, 3.639, 7.908], [8.982, 10.395, 5.4], [1.945, 6.487, 14.962], [6.75, 5.808, 10.243], [1.889, 9.407, 6.968], [8.011, 6.479, 7.892], [9.688, 2.385, 9.831], [7.081, 1.027, 8.925], [2.042, 3.632, 9.172], [4.516, 2.015, 8.672], [3.167, 3.868, 13.164], [9.978, 0.842, 7.616], [9.97, 1.032, 6.0], [5.452, 10.163, 7.716], [8.366, 7.775, 5.577], [1.618, 2.004, 9.378], [2.732, 6.909, 7.274], [10.404, 8.306, 11.426], [0.962, 0.732, 5.393], [2.54, 0.397, 13.442], [5.412, 0.982, 10.93], [3.025, 9.657, 12.536], [9.45, 2.54, 5.641], [2.49, 1.681, 7.13], [7.07, 10.068, 12.629], [7.912, 9.303, 5.918], [5.941, 10.039, 11.475], [6.529, 9.264, 10.086], [9.066, 6.73, 6.632], [6.584, 1.312, 16.781], [4.341, 6.862, 6.928], [4.889, 5.607, 6.023], [4.524, 4.724, 13.404], [9.337, 5.275, 5.95], [9.665, 3.917, 9.208], [3.144, 3.252, 16.021], [0.046, 7.358, 6.962], [2.559, 4.124, 10.608], [7.541, 2.565, 17.389], [7.828, 9.237, 7.552], [9.5, 9.383, 22.121], [1.881, 7.559, 18.064], [2.34, 4.516, 18.624], [0.113, 0.633, 21.841], [6.832, 7.632, 23.212], [5.68, 2.383, 23.651], [4.241, 2.381, 22.131], [2.872, 9.374, 23.594], [1.542, 9.832, 19.482], [0.428, 5.883, 23.657], [0.314, 3.244, 15.099], [5.681, 5.886, 23.651], [7.15, 5.522, 19.258], [10.02, 4.078, 18.044], [6.833, 4.134, 23.217], [2.871, 5.878, 23.605], [6.883, 8.966, 19.885], [0.114, 4.131, 21.844], [9.498, 2.383, 22.124], [0.881, 7.895, 19.801], [2.835, 0.631, 21.646], [5.361, 4.131, 21.835], [2.872, 2.373, 23.61], [4.185, 6.304, 13.514], [9.499, 5.883, 22.12], [10.498, 1.233, 17.223], [0.429, 2.38, 23.661], [5.386, 2.11, 15.925], [6.554, 2.516, 19.977], [5.043, 4.151, 17.372], [10.054, 10.196, 14.303], [6.705, 0.395, 19.76], [3.505, 8.774, 17.733], [4.463, 5.979, 20.042], [9.382, 3.559, 13.476], [5.362, 7.629, 21.826], [4.244, 5.879, 22.131], [2.838, 7.619, 21.645], [8.12, 2.387, 23.589], [10.318, 0.631, 19.153], [8.386, 0.548, 18.855], [4.042, 2.421, 19.997], [1.581, 7.628, 23.23], [1.579, 4.128, 23.237], [8.088, 4.133, 21.632], [5.792, 0.576, 17.976], [4.166, 4.222, 19.189], [8.088, 0.637, 21.632], [6.829, 0.634, 23.214], [0.112, 5.949, 20.029], [3.019, 0.733, 19.445], [8.12, 9.384, 23.582], [0.688, 3.972, 19.661], [1.376, 2.011, 19.581], [9.47, 2.841, 16.476], [2.836, 4.121, 21.653], [0.43, 9.381, 23.658], [4.245, 9.379, 22.123], [0.668, 3.468, 12.366], [1.581, 0.629, 23.232], [9.177, 1.751, 12.6], [0.116, 7.634, 21.836], [7.849, 3.656, 19.261], [5.681, 9.383, 23.644], [8.12, 5.887, 23.584], [3.775, 8.744, 15.877], [8.091, 7.631, 21.629], [2.985, 0.29, 17.516], [4.21, 9.618, 19.907], [5.359, 0.633, 21.829], [8.348, 0.503, 13.938], [6.129, 7.22, 19.593], [9.104, 6.589, 11.663], [9.95, 6.911, 16.082], [6.002, 8.424, 15.716], [8.33, 2.362, 14.831], [0.724, 1.095, 12.111], [0.778, 8.479, 15.04], [5.29, 7.738, 17.895], [8.591, 4.784, 15.818], [4.625, 3.446, 16.059], [9.516, 2.604, 20.047], [5.154, 4.3, 14.864], [9.54, 5.828, 13.828], [8.887, 6.178, 15.225], [7.155, 0.19, 15.743], [1.219, 5.452, 16.687], [1.966, 1.359, 15.616], [7.652, 7.054, 15.046], [2.169, 9.732, 11.134], [9.829, 9.133, 19.976]]}, "structure_after_r2SCAN": {"cell_angstrom": [10.5, 10.5, 29.0], "elements": "O O O O O Si Si O Si Si Si O Si Si O O O Si O Si Si O O Si Si Si O O O O O Si O O O O O O O O Si O O O Si O O O O O O O O Si O O O Si Si O Si Si Si O Si O Si O O O O O Hf O O O Hf O Hf O O O O O O O Hf O O O Hf Hf O O O O Hf O O O O O O Hf Hf O Hf O Hf O O Hf O O Hf Hf O O Hf O Hf O Hf O Hf O Hf O O Hf O Hf O O Hf O O O O O O O Hf Hf Ca O Ca O Ca Ca O O P O O O P O Ca Ca O O O", "tags": "1010110000001111001011010011000100110011101000010101110010110100101101102112222212121122122122212121111111122221112221122112111222121212212112111111111111111111111", "positions_angstrom": [[5.428, 4.53, 12.128], [6.463, 9.793, 5.339], [9.304, 5.124, 10.106], [7.145, 3.904, 5.72], [7.951, 4.374, 12.203], [0.09, 1.292, 9.07], [5.062, 9.721, 6.177], [4.737, 3.018, 6.263], [2.286, 0.317, 6.257], [1.471, 7.931, 7.526], [6.609, 5.971, 8.612], [3.157, 4.156, 7.993], [2.701, 6.816, 13.585], [6.719, 4.433, 11.184], [1.234, 8.15, 9.121], [1.95, 6.116, 12.277], [5.326, 6.929, 8.238], [5.747, 4.28, 6.455], [2.46, 8.39, 13.316], [3.699, 2.698, 7.453], [0.825, 9.021, 10.431], [6.505, 3.186, 10.21], [3.79, 0.089, 5.621], [1.972, 4.516, 12.064], [8.681, 3.822, 6.288], [6.807, 9.943, 8.606], [0.096, 10.452, 9.964], [4.589, 9.364, 12.121], [4.597, 8.189, 6.068], [6.177, 4.528, 8.006], [0.676, 4.201, 8.632], [5.849, 1.845, 9.626], [8.748, 3.639, 7.908], [8.982, 10.395, 5.4], [1.887, 6.419, 14.882], [6.747, 5.818, 10.241], [1.889, 9.407, 6.968], [8.011, 6.479, 7.892], [9.691, 2.399, 9.838], [7.09, 1.021, 8.929], [2.043, 3.649, 9.163], [4.516, 2.015, 8.672], [3.11, 3.958, 13.089], [9.978, 0.842, 7.616], [9.97, 1.032, 6.0], [5.452, 10.163, 7.716], [8.366, 7.775, 5.577], [1.605, 2.012, 9.404], [2.732, 6.909, 7.274], [10.405, 8.294, 11.49], [0.962, 0.732, 5.393], [2.564, 0.5, 13.287], [5.405, 0.948, 10.905], [3.027, 9.684, 12.496], [9.45, 2.54, 5.641], [2.49, 1.681, 7.13], [7.123, 9.983, 12.495], [7.912, 9.303, 5.918], [5.927, 9.992, 11.427], [6.507, 9.217, 10.042], [9.066, 6.73, 6.632], [6.344, 1.104, 16.559], [4.341, 6.862, 6.928], [4.889, 5.607, 6.023], [4.494, 4.741, 13.378], [9.337, 5.275, 5.95], [9.664, 3.926, 9.199], [2.944, 3.042, 15.769], [0.046, 7.358, 6.962], [2.553, 4.182, 10.578], [7.281, 2.368, 17.162], [7.828, 9.237, 7.552], [8.9, 9.1, 21.91], [1.663, 7.3, 18.061], [2.095, 4.11, 18.492], [-0.487, 0.351, 21.63], [6.232, 7.35, 23.001], [5.08, 2.1, 23.44], [3.641, 2.099, 21.92], [2.272, 9.092, 23.382], [0.912, 9.594, 19.308], [-0.172, 5.601, 23.446], [0.195, 3.097, 15.079], [5.081, 5.604, 23.44], [6.949, 5.406, 19.092], [9.643, 3.856, 17.898], [6.233, 3.851, 23.006], [2.271, 5.595, 23.394], [6.202, 8.867, 19.926], [-0.486, 3.849, 21.633], [8.898, 2.101, 21.912], [0.391, 7.609, 19.584], [2.235, 0.349, 21.435], [4.761, 3.849, 21.624], [2.272, 2.091, 23.399], [4.255, 6.338, 13.564], [8.899, 5.601, 21.909], [10.055, 0.993, 17.143], [-0.171, 2.098, 23.45], [5.184, 1.91, 15.654], [5.875, 2.602, 19.458], [4.784, 3.883, 17.223], [9.989, 10.064, 14.417], [6.102, 0.222, 19.549], [3.235, 8.515, 17.557], [4.164, 5.643, 19.856], [9.348, 3.502, 13.422], [4.762, 7.347, 21.614], [3.644, 5.597, 21.919], [2.238, 7.337, 21.434], [7.52, 2.104, 23.378], [9.725, 0.358, 19.033], [7.799, 0.275, 18.68], [3.51, 2.044, 19.839], [0.981, 7.346, 23.019], [0.979, 3.846, 23.026], [7.488, 3.85, 21.421], [5.424, 0.313, 17.642], [4.061, 3.809, 19.085], [7.488, 0.355, 21.421], [6.229, 0.351, 23.003], [-0.299, 5.666, 19.866], [2.389, 0.449, 19.226], [7.52, 9.101, 23.37], [0.407, 3.745, 19.477], [0.8, 1.748, 19.496], [9.241, 2.609, 16.348], [2.236, 3.838, 21.442], [-0.17, 9.098, 23.447], [3.645, 9.097, 21.912], [0.618, 3.705, 12.305], [0.981, 0.347, 23.021], [9.419, 1.67, 12.59], [-0.484, 7.351, 21.625], [7.499, 3.509, 19.002], [5.081, 9.1, 23.433], [7.52, 5.604, 23.373], [3.754, 8.555, 15.757], [7.491, 7.348, 21.418], [2.526, -0.018, 17.322], [3.63, 9.386, 19.68], [4.759, 0.351, 21.618], [8.387, 0.399, 13.814], [5.787, 6.976, 19.554], [8.894, 6.668, 11.49], [9.805, 6.605, 16.084], [5.937, 8.382, 15.818], [8.19, 2.227, 14.625], [0.992, 1.389, 11.846], [0.257, 8.019, 14.354], [5.048, 7.533, 17.853], [8.48, 4.58, 15.275], [4.423, 3.234, 15.871], [8.928, 2.311, 19.858], [5.045, 4.186, 14.801], [9.46, 6.129, 13.684], [8.753, 6.089, 15.101], [7.056, 0.047, 15.554], [1.176, 5.101, 16.448], [1.666, 1.015, 15.432], [7.513, 6.958, 15.072], [2.18, 9.699, 11.083], [9.245, 8.828, 19.799]]}, "run_times": ["melt and quench of 2 cells with the learned potential PET-MAD, 64 runs (163 atoms): 2,156 to 5,299 s each on 4 vCPUs (AMD EPYC, Intel Xeon).", "r²SCAN relaxation, 128 runs (163 atoms): 114 to 1,486 s each on 16 vCPUs (AMD EPYC, Intel Xeon).", "HSE06 single point, 4 runs (163 atoms): 415 to 686 s each on 16 vCPUs (AMD EPYC, Intel Xeon)."]}